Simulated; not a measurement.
{"what": "the O 1s and C 1s XPS lines at a defect", "defect": "a dangling bond on C, backed by three C (a C on a Si site of the top layer)", "passivant": "OH", "place": "1.1 Å into the 4H-SiC from interface 1, the Si face, (0001), of 4H-SiC under SiO₂", "stack": "SiO₂ on the polar faces of 4H-SiC (model 4)", "series": ["XPS lines: one dangling bond's passivants (at H183, a dangling bond on C, backed by three C (a C on a Si site of the top layer)) in a stack of SiO₂ on the polar faces of 4H-SiC (model 4), by the passivant"], "model": "The clean cell has 280 atoms and is 11.1 × 11.1 Å in the plane. It repeats 15 Å of 4H-SiC and 11 Å of amorphous SiO₂, with no vacuum. In the plane the 4H-SiC has r²SCAN's lattice constant (a = 3.078 Å). The film is one small, fully bonded network of about 2.3 g/cm³, which stands in for the glass. Interface 1 has 11 Si–O bonds to the film, with one C adatom on a hollow between three Si (the H3 site) and one C atom on a Si site of the top plane. Interface 2 has six C–Si and three C–O bonds to the film. The cell is one of 48 networks that were annealed by switching bonds under a model of springs, with eight H atoms on chosen sorts of site. The learned potential PET-MAD relaxed the lowest, and r²SCAN chose among eight for a low energy, a clean gap, a small field in the channel and a usual density. The cell was aged until 47 anneals and pushes with PET-MAD proposed nothing that r²SCAN put 0.01 eV lower. r²SCAN then relaxed its atoms and its period. A real interface has many local structures, and this is only one.", "method": "XPS binding energies by ΔSCF in VASP 6.6.1, with plane waves to 420 eV and PAW potentials, in the screened hybrid HSE06, the meta-GGA r²SCAN and the GGA PBEsol, each self-consistent. A binding energy is the total energy with one core electron taken from one atom, less the ground state's, with the atoms held. The valence electrons relax about the hole. The hole is spherical and has no spin, and the other core electrons are frozen, so there are no multiplets, spin–orbit splittings, satellites or widths. The structures were relaxed beforehand in our DFT code's HSE06. The runs have the one k-point (¼, ¼, ¼). The electron leaves the cell, and the hole's periodic images are removed by this study's own solution of Komsa and Pasquarello's model, with the layers' calculated optical permittivities. That leaves a lone hole at its nearest interface, with the thick layer on each side going on for ever, and with any layer of under 8.5 Å between them as it is. No layer has free carriers. The defect has the lowest form that a search found near its site, from starts that were built by rule or proposed by learned potentials. It's named as it was built, and its bonds show what it became. Only a few of the added and near atoms have a hole. Most near ones were picked for a bond to an added atom or for the largest change of their potential in our DFT code, so they aren't typical. Each charge has the spin that a search for lower electronic states found in our DFT code, and keeps it with the hole. Of the charges that stayed at the defect, those given are up to three that HSE06 has lowest as the Fermi level crosses the gap of 4H-SiC, with the one at its top, and the neutral one of a bare O vacancy. None under −4 was tried, and those over +4 only for some impurities and added protons. The defect's own images are removed by that model too, with static permittivities, and its cell is lined up with the clean stack at the far atoms. The PAW files are C, H, O and Si_GW. VASP's warning from BRMIX comes once, as a charged cell's run starts from neutral atoms' densities, and is harmless there. Where mixing didn't settle, a run went on by direct minimisation, and any error from FEXCP is that first try's.", "known_errors": "Against measurements, this study's HSE06 values (r²SCAN's at metals) were off on average by 0.32 eV (28.4%) in 55 shifts of atoms at interfaces or defects (with the right sign in 50 of the 51 of 0.3 eV or more), 0.33 eV (12.1%) in 16 shifts between layers (with the right sign in 16 of the 16 of 0.3 eV or more) and 0.42 eV (42% of a typical shift of 1 eV) in 38 lines counted from another element's or from a metal's Fermi level. Our marks are 25% with nine right signs in ten for each of the first two groups, and 0.5 eV for the third. By those, the first misses. Without GeO₂'s values, whose miss led us to change Ge's PAW file, the first group was 0.29 eV (26.6%) off, and the first misses. 49 more measured values have no calculated one. A measured peak's assignment to a bonding is itself often inferred, and some were measured on another shell, as Ga's and Ge's 3d. Of the shifts in the first two groups, O's 12 were 0.50 eV (32.1%) off. As a test of the frozen core, HSE06's shifts between gas molecules were set against all-electron ΔSCF in PySCF: O 1s was, on average over 15 shifts, 0.02 eV (1%) off; C 1s was, on average over 6 shifts, 0.09 eV (2%) off, mostly too large. In r²SCAN, a cell of twice the area moved six shifts in three clean stacks by up to 0.04 eV (4% of a shift of 1 eV), and a 4 × 4 mesh of k-points by up to 0.01. A shift between two layers includes this model's interface dipole. Its error can only be judged from the band offsets, which have the functional's own error too. In our DFT code's HSE06 its barrier for holes from 4H-SiC into amorphous SiO₂, at its (0001) face, is 0.30 eV (11%) under the median of 4 laboratories' measurements, which span 1.1 eV. Over this study's defects the size checks average 0.02, 0.03 and 0.07 eV at charges 0, ±1 and ±2 (about 9, 3 and 6% of the initial-state changes), though far-reaching forms have none. At ±3 and ±4, where few have one, the correction for the defect's images averages 0.4 eV (25%). No higher charge has one, so those are the least sure. ", "conventions": "A shift is positive where the binding energy is higher, and counts from a layer's mean line in the clean stack: O 1s from that of the amorphous SiO₂ and C 1s from that of the 4H-SiC. A mean line is that of the layer's regular inner atoms, with their mean initial state and the mean screening of up to three of them. A shift's initial-state part is that of the core's Kohn–Sham level in the ground state, and its final-state part is the rest, which comes from how the hole is screened. Each binding energy is calculated as a difference from the same line in a gas, and put on an absolute scale by the measured O 1s at 539.9 eV in H₂O (as given in Huang, J. Chem. Theory Comput., 20, 7990, 2024) and C 1s at 290.91 eV in CH₄ (as given in Huang, J. Chem. Theory Comput., 20, 7990, 2024). A shift uses no measured value. The valence edge of 4H-SiC is its bulk's, at the layer's middle in the clean stack, in each functional's own bands, and a crystal's includes spin–orbit coupling. Its distance from this cell's last filled level is our DFT code's, with r²SCAN's for PBEsol. A measurement from the Fermi level is higher by that level's height over the edge. An IAO charge is an atom's charge in our DFT code's intrinsic atomic orbitals, in HSE06, without the hole. Atoms keep their numbers in the clean stack. A depth counts from the plane that divides two layers, which an interface's own atoms can lie on either side of. Interface 1 is the Si face, (0001), of 4H-SiC under SiO₂. Interface 2 is the C face, (000-1), of 4H-SiC under SiO₂. Added atoms follow the last. A change is an atom's binding energy with the defect, less its own in the clean stack. Places in Å count from the defect's centre, with z across the layers.", "mean_lines_of_the_clean_stack": [{"line": "C 1s", "layer": "4H-SiC", "inner_atoms": 60, "of_which_a_hole_counts_in_the_mean": 1, "shift_eV": "the zero", "C 1s binding energy from the valence edge of 4H-SiC, eV": {"HSE06": 281.5, "r²SCAN": 281.8, "PBEsol": 282.25}, "standard_deviation_of_their_initial_state_shifts_in_PBEsol_eV": 0.08, "slope_of_the_layer's_initial_state_shifts_along_z_in_PBEsol_eV_per_nm": -0.07, "part of the line that is screening by the other layers, in the continuum model, eV": 0.04}, {"line": "O 1s", "layer": "amorphous SiO₂", "inner_atoms": 28, "of_which_a_hole_counts_in_the_mean": 3, "shift_eV": "the zero", "O 1s binding energy from the valence edge of 4H-SiC, eV": {"HSE06": 530.92, "r²SCAN": 531.39, "PBEsol": 531.63}, "standard_deviation_of_their_initial_state_shifts_in_PBEsol_eV": 0.15, "slope_of_the_layer's_initial_state_shifts_along_z_in_PBEsol_eV_per_nm": 0.05, "part of the line that is screening by the other layers, in the continuum model, eV": -0.19}], "the_same_atoms_in_the_clean_stack": [{"atom": "C169", "place": "0.9 Å into the 4H-SiC from interface 1", "bonds_angstrom": {"H183": 1.092, "C152": 1.638, "C153": 1.638, "C155": 1.641}, "iao_charge": -0.1, "C 1s shift, eV": {"HSE06": 2.77, "r²SCAN": 2.78, "PBEsol": 2.57}, "parts_of_PBEsol's_shift_eV": {"initial_state": 2.16, "final_state": 0.41}}, {"atom": "O233", "place": "0.9 Å into the amorphous SiO₂ from interface 1", "bonds_angstrom": {"Si208": 1.632, "Si173": 1.64}, "bond_angles_degrees": [131], "iao_charge": -0.91, "O 1s shift, eV": {"HSE06": -0.88, "r²SCAN": -0.85, "PBEsol": -0.88}, "parts_of_PBEsol's_shift_eV": {"initial_state": -0.24, "final_state": -0.64}}], "with_the_defect": [{"charge": "0", "net_spin_moment_mu_B": 0, "Fermi levels at which our DFT code's HSE06 has it lowest of the charges that stayed at the defect, in eV over the valence edge of 4H-SiC where that layer comes nearest, in a gap of 3.13 eV": [0.0, 3.13], "place": "0.2 Å into the amorphous SiO₂ from interface 1", "new_bonds_angstrom": {"C169–O281": 1.4, "O281–H282": 0.96}, "atoms_with_a_hole": [{"atom": "O281", "which": "added", "place": "0.5 Å into the amorphous SiO₂ from interface 1", "bonds_angstrom": {"H282": 0.963, "C169": 1.395}, "bond_angles_degrees": [110], "iao_charge": -0.55, "O 1s shift, eV": {"HSE06": -0.37, "r²SCAN": -0.36, "PBEsol": -0.42}, "parts_of_PBEsol's_shift_eV": {"initial_state": 0.03, "final_state": -0.45}}, {"atom": "C169", "which": "bonded to the added O", "place": "0.9 Å into the 4H-SiC from interface 1", "bonds_angstrom": {"O281": 1.395, "C152": 1.634, "C155": 1.648, "C153": 1.666}, "iao_charge": 0.29, "C 1s shift, eV": {"HSE06": 4.27, "r²SCAN": 4.24, "PBEsol": 4.03}, "parts_of_PBEsol's_shift_eV": {"initial_state": 3.64, "final_state": 0.39}, "change_eV": {"HSE06": 1.5, "r²SCAN": 1.46, "PBEsol": 1.45}, "parts_of_PBEsol's_change_eV": {"initial_state": 1.49, "final_state": -0.04}}, {"atom": "O233", "which": "2.8 Å from the defect's centre", "place": "0.8 Å into the amorphous SiO₂ from interface 1", "bonds_angstrom": {"Si208": 1.642, "Si173": 1.651}, "bond_angles_degrees": [130], "iao_charge": -0.91, "O 1s shift, eV": {"HSE06": -0.73, "r²SCAN": -0.71, "PBEsol": -0.74}, "parts_of_PBEsol's_shift_eV": {"initial_state": -0.03, "final_state": -0.71}, "change_eV": {"HSE06": 0.14, "r²SCAN": 0.15, "PBEsol": 0.15}, "parts_of_PBEsol's_change_eV": {"initial_state": 0.2, "final_state": -0.05}}], "near_atoms_angstrom": {"O281": [-0.15, -0.28, 0.33], "H282": [0.31, 0.47, 0.72], "C169": [-0.15, -0.18, -1.06], "C155": [1.36, 0.28, -1.51], "C153": [-1.3, 0.92, -1.54], "C152": [-0.54, -1.7, -1.52], "O233": [1.67, 2.15, 0.64], "Si173": [1.87, 2.05, -0.99], "O241": [-1.14, 2.71, 0.64], "Si172": [2.78, -0.87, -0.85], "Si170": [-1.02, 2.73, -0.99], "O280": [1.58, 0.15, 2.72], "O234": [2.98, -0.8, 0.78], "Si167": [-3.09, 0.55, -0.9], "Si177": [0.66, -3.07, -0.89], "Si166": [-2.28, -2.31, -0.99], "O249": [-0.75, 1.39, 3.03], "Si140": [1.52, 0.33, -3.43], "Si138": [-1.43, 1.05, -3.44], "Si137": [-0.58, -1.85, -3.43], "C124": [-0.16, -0.16, -4.1]}, "PBEsol's initial-state changes of the near atoms' lines, with no hole, eV": {"C169 1s": 1.49, "C155 1s": -0.05, "C153 1s": -0.05, "C152 1s": -0.07, "O233 1s": 0.2, "Si173 2p": 0.09, "O241 1s": 0.04, "Si172 2p": 0.01, "Si170 2p": 0.03, "O280 1s": 0.07, "O234 1s": -0.02, "Si167 2p": -0.03, "Si177 2p": -0.01, "Si166 2p": -0.02, "O249 1s": 0.06, "Si140 2p": 0.01, "Si138 2p": 0.03, "Si137 2p": 0.0, "C124 1s": 0.0}}], "agreement_of_the_functionals_on_the_changes": {"margin": 0.1, "all methods": {"on_each_atom's_sign": {"agree": 2, "disagree": 0}, "on_each_pair's_order": {"agree": 1, "disagree": 0}}, "r²SCAN against HSE06": {"on_each_atom's_sign": {"agree": 2, "disagree": 0}, "on_each_pair's_order": {"agree": 1, "disagree": 0}, "mean_difference": -0.015, "mean_absolute_difference_as_percent_of_the_mean_size": 3.0, "mean_absolute_difference_in_changes_between_atoms_as_percent_of_their_mean_size": 3.7}, "PBEsol against HSE06": {"on_each_atom's_sign": {"agree": 2, "disagree": 0}, "on_each_pair's_order": {"agree": 1, "disagree": 0}, "mean_difference": -0.02, "mean_absolute_difference_as_percent_of_the_mean_size": 3.7, "mean_absolute_difference_in_changes_between_atoms_as_percent_of_their_mean_size": 4.4}}, "median minutes for one hole on 32 CPUs, with each functional starting from the last one's orbitals": {"PBEsol": 2.6, "r²SCAN": 3.3, "HSE06": 17.2}, "run_times": ["single points of the ground state in VASP, in PBEsol, then r²SCAN, then HSE06, 2 runs (280 to 281 atoms): 1,542 to 2,869 s each on 32 vCPUs (AMD EPYC).", "single points with a core hole in VASP, in PBEsol, then r²SCAN, then HSE06, 9 runs (280 to 281 atoms): 716 to 1,984 s each on 32 vCPUs (AMD EPYC, Intel Xeon)."]}